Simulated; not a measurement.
{"step": "Ru(tmm)(CO)3* + O* → Ru(CO)3* + CH2C(CH2)CH2O*", "covered_by": "O*, 16 in the cell, or 10.1 a nm²", "abbreviations": {"tmm": "trimethylenemethane, C4H6"}, "face": "Ru(0001)", "about": "Part of a network of reactions for the thermal atomic layer deposition of Ru on itself. The slab was cut from the crystal at rev-vdW-DF2's lattice (a = 2.711, c = 4.276 Å), and is 6.4 Å thick, with its lowest 50% of atoms held. In rev-vdW-DF2's tests of this slab with Cl, CO and an adatom, a finer k-mesh than the energies' moved an energy of adsorption by up to 0.01 eV (0.5%), a wider cell (where the site was the same) by 0.01 eV (0.6%), and more held layers by 0.07 eV (3.3%), where the percentages are of those energies' mean size.", "method": "Plane-wave PAW DFT in our DFT code. rev-vdW-DF2 made the structures and vibrations, from starts that learned potentials proposed, and r²SCAN+rVV10, optB88-vdW and RPBE are single points on those structures. optB88-vdW is close kin to rev-vdW-DF2, so their agreement shows little. RPBE has no dispersion, so it binds large fragments too weakly, to the slab and to each other. A star marks what is adsorbed. Energies are electronic, with no zero-point energy unless they say so. PET-MAD ran with D3 dispersion. The slab is Ru100, with its lowest 50 atoms held, in a cell of 1.59 nm² by 27.5 Å, with a dipole correction. Its k-mesh is 2×2 shifted for structures and 3×3 shifted for energies, which are extrapolated from a Gaussian smearing of 0.2 eV. Each energy had a search for lower electronic states. rev-vdW-DF2's also tested for a magnet, and the other methods have spin only where it found one. In a bond or a structure the slab's atoms are marked (s) and the layer's (l), and z is from the slab's highest atom under the layer alone. Atoms count as bonded within 1.22 times the sum of their covalent radii plus 0.1 Å, and hollows of different stacking aren't told apart. Wavenumbers are with the slab held still, so by the reduced mass the stretch of a bond to one of its atoms is too low, by up to about half where that atom is much the lighter. The layer is held still too, so the stretch of a heavy atom's bond to one of its light atoms can be several times too low. The layer's copies are spectators, and whatever the equation names is added to them. Every structure has that same count, which stay whole on the slab but are arranged anew, and its energy is taken against the layer alone, as its own search arranged it, which needn't be the lowest way. What is added can squeeze the spectators into the rest of a small cell, which can cost more than on a wide face at this coverage. Only a metal atom that is added, bare or in a complex, may bond to spectators, and not if one of its ligands is their like. Any other bond to one counts as another species, and so as another step. Whether such a layer would form, or last at a process's temperature, isn't tested here. Each reactant and product is at its lowest found, in a cell of its own with the whole layer. But Ru(tmm)(CO)3* was sought by landing the free molecule, so a lower form may lie behind a barrier. A path may pass through such a form, and the values still count from the given one.", "the_layer_alone_in_rev-vdW-DF2": {"copies_by_their_bonds": {"O to 3 Ru": 16}}, "search": "The learned potential PET-MAD began 32 scans, and refined the lowest. Another search began from a low pose of Ru(tmm)(CO)3* that DFT had relaxed. DFT tried only the lowest few paths, and a lower one may exist. Moves between sites, of the spectators too, are taken to be faster than the step.", "known_errors": ["Against 15 barriers of small molecules on Ru, Rh, Ir and NiAl, derived from measurements (three are those of functionals that match molecular beams, one of them RPBE), the mean absolute error was 0.41 eV (46% of the mean size) in rev-vdW-DF2, 0.50 (55%) in r²SCAN+rVV10, 0.35 (39%) in optB88-vdW and 0.16 (18%) in RPBE. On average rev-vdW-DF2 put the 7 from the gas 0.56 eV (77%) too low, the 5 splittings on the surface 0.29 eV (31%) too low and the 3 recombinations 0.28 eV (22%) too high. In rev-vdW-DF2, 29 differences between them of over 0.2 eV (0.87 on average) were 58% off, and 86% had the right sign. So rev-vdW-DF2 missed our pass mark (0.2 eV and 25%, with differences under 50% off and 85% right in sign). RPBE met it. Trends between faces are barely tested. No measured case had a halogen, a precursor or a large ligand, or was on Mo or a silicide.", "In all 26 whole reactions that were checked against tabulated enthalpies (of metal halides, carbonyls and RuO₄), all four methods put the way from the gaseous precursor to the film too far uphill, by a mean 1.6 to 1.9 eV a molecule (47% to 57% of the mean size). Their spread doesn't show this error, and how it's shared among the steps is unknown.", "That check is of clean faces. Among spectators only two values were checked, water's binding among O on Ru and CO's barrier to burning among O on Rh (with 0.44 of a layer, against the measured 0.5), and the mean absolute error was 0.18 eV (20% of the mean size) in rev-vdW-DF2, 0.33 (37%) in r²SCAN+rVV10, 0.18 (21%) in optB88-vdW and 0.27 (30%) in RPBE. These are too few for a pass.", "A lower arrangement may exist. A fragment that is no step's reactant has seldom had such a start.", "Of 161 random states and tops on covered faces, a search twice as long from another seed found one lower by over 0.1 eV for 29 (18%), by 1.12 eV at most, and only a higher one for 25. It found one for 1 of the 2 that had none.", "In 14 random cases with no spin in the narrower cells, VASP's r²SCAN+rVV10 gave the saddles' heights over their two ends within 0.008 eV of this program's on average (1.0% of their mean size), and 0.04 eV at worst."], "outcome": "The top is a saddle that was converged on DFT's forces, with a negative curvature along its mode. DFT relaxations from its two sides gave the structures before and after it. Those could stop at 0.05 eV/Å, so either may be a shelf and no true minimum. It's the highest point of a path of several stages, not all of which DFT followed.", "top_above_the_reactants_eV": {"covered": {"rev-vdW-DF2": 2.25, "r²SCAN+rVV10": 2.39, "optB88-vdW": 2.13, "RPBE": 2.25, "range": "0.26 eV, 12% of their mean size (0.26 eV without RPBE)"}, "clean": {"rev-vdW-DF2": 1.81, "r²SCAN+rVV10": 1.98, "optB88-vdW": 1.85, "RPBE": 2.05}}, "rates": {"about": "By transition-state theory, at kT/h over the highest in free energy of the top and the two sides, with no tunnelling, diffusion or count of equivalent paths. Where two fragments meet, a constant is per site, and is to be multiplied by both coverages. The adsorbate's atoms vibrate harmonically on a rigid slab, with imaginary modes and those under 50 cm⁻¹ raised to that, which understates the entropy of what is loosely bound. They leave out the layer's own vibrations and the entropy of its arrangements. The products apart have no energy here, so no rise to them is counted.", "°C": [200, 300, 400], "forward": {"rev-vdW-DF2_zero_point_change_to_the_top_eV": 0.01, "rev-vdW-DF2_prefactor_over_the_top_at_300_°C_per_s": "9.6e+12", "log10_rate_constant_per_s": {"rev-vdW-DF2": [-11.1, -6.9, -3.9], "r²SCAN+rVV10": [-12.6, -8.1, -5.0], "optB88-vdW": [-9.8, -5.8, -3.0], "RPBE": [-11.1, -6.9, -4.0], "range": [2.8, 2.3, 2.0], "range_without_RPBE": [2.8, 2.3, 2.0]}}}, "in_rev-vdW-DF2": {"apart": {"Ru(tmm)(CO)3*": "Ru to 3 Ru; C to 1 Ru (×2)", "O*": "O to 3 Ru"}, "along_the_path": {"before": {"eV_against_the_top_on_the_structures_mesh": -1.28, "parting_Ru1–C5_Å": 2.31, "forming_C6–O18_Å": 1.46, "bonded": "Ru to 3 Ru; C to 1 Ru (×2); O to 3 Ru"}, "top": {"eV_against_the_top_on_the_structures_mesh": 0.0, "parting_Ru1–C5_Å": 3.38, "forming_C6–O18_Å": 1.47, "bonded": "Ru to 3 Ru; C to 1 Ru (×2); O to 3 Ru"}, "after": {"eV_against_the_top_on_the_structures_mesh": -0.27, "parting_Ru1–C5_Å": 3.98, "forming_C6–O18_Å": 1.46, "bonded": "Ru to 1 Ru; C to 1 Ru (×2); O to 3 Ru; Ru to a spectator's O (×2)"}}, "at_the_top": {"bonds_to_the_slab_Å": {"Ru1–Ru(s)": [2.63, 2.81, 2.91], "C2–Ru(s)": [2.22], "C12–Ru(s)": [2.21], "O18–Ru(s)": [2.08, 2.15, 2.26]}, "own_bonds_Å": {"C2–C5": 1.49, "C5–C6": 1.5, "C5–C9": 1.35, "Ru1–C12": 1.95, "C12–O13": 1.18, "Ru1–C14": 1.89, "C14–O15": 1.16, "Ru1–C16": 1.87, "C16–O17": 1.15, "C6–O18": 1.47}, "bader_charge_e": -0.3, "bader_charges_e": {"Ru1": 0.68, "C2": -0.19, "C5": -0.01, "C6": 0.4, "C9": -0.03, "C12": 0.78, "O13": -1.08, "C14": 0.94, "O15": -1.09, "C16": 1.01, "O17": -1.07, "O18": -0.96}, "work_function_eV": {"the_layer_alone": 6.42, "with_it": 5.77}, "wavenumbers_cm-1": "56i 44 51 69 80 93 101 124 147 152 202 211 228 272 297 323 358 376 395 400 414 421 453 470 495 498 516 574 618 624 694 817 858 915 949 960 1070 1107 1197 1256 1305 1363 1409 1433 1577 1826 1956 2023 2934 2951 3017 3036 3054 3143", "to_the_nearest_spectators_Å": ["H7–O(l) 2.22", "H3–O(l) 2.44", "Ru1–O(l) 2.56"], "structure_Å": "Ru1 0.00 0.00 2.22; C2 -3.50 1.75 2.12; H3 -3.02 2.67 2.46; H4 -4.58 1.92 2.14; C5 -3.21 0.64 3.08; C6 -3.58 -0.79 2.79; H7 -4.67 -0.92 2.77; H8 -3.16 -1.48 3.53; C9 -2.76 0.93 4.32; H10 -2.55 1.96 4.62; H11 -2.64 0.16 5.08; C12 -0.46 1.90 2.21; O13 -0.63 2.80 2.94; C14 -0.64 -1.11 3.62; O15 -0.94 -1.83 4.47; C16 1.38 0.39 3.43; O17 2.22 0.65 4.16; O18 -3.10 -1.22 1.47; Ru(s) -1.70 -0.63 -0.05; Ru(s) 1.05 -0.62 -0.11; Ru(s) -0.31 1.72 0.01; Ru(s) -3.03 1.74 -0.05; Ru(s) -4.29 -0.64 -0.13; Ru(s) -3.03 -2.88 -0.06; O(l) -5.63 0.14 1.08; O(l) -3.01 4.74 1.18; O(l) 1.03 -2.12 1.21"}}, "notes": ["Some of the clean face's values are from a cell of another width."], "doubts": ["Some of these results are doubtful; see the notes after them."], "notes_on_the_results": {"doubts": ["In rev-vdW-DF2 1 of 5 starts of Ru(tmm)(CO)3* on the clean face didn't stay as they were. The lowest of those became Ru(tmm)(CO)2* + CO*, 0.20 eV below the given state, which may be short-lived.", "The new bond has already formed in the minimum before this top. DFT didn't follow the way there, so the barrier may be too low."]}, "run_times": ["a search for a fragment's layers with the learned potential PET-MAD (137 atoms): 3,325 s on 16 vCPUs (AMD EPYC).", "anneals by molecular dynamics, and relaxations with a learned potential, and not DFT (116 atoms): 103 s on one shared H100.", "relaxations with a learned potential, and not DFT (116 atoms): 1 s on one shared H100.", "rev-vdW-DF2 relaxation of a slab in our DFT code, 4 runs (116 atoms): 72 to 121 s each on 16 vCPUs (AMD EPYC).", "rev-vdW-DF2 single point on a slab in our DFT code, with a search for lower electronic states, 4 runs (116 to 134 atoms): 77 to 1,104 s each on 16 vCPUs (AMD EPYC).", "a search for a fragment's poses with the learned potential PET-MAD (117 atoms): 906 s on 16 vCPUs (AMD EPYC).", "a search for a step's saddles with the learned potential PET-MAD, 3 runs (118 to 134 atoms): 3,124 to 5,960 s each on 16 vCPUs (AMD EPYC).", "a search for a fragment's poses among spectators with the learned potential PET-MAD (133 atoms): 1,175 s on 16 vCPUs (AMD EPYC).", "rev-vdW-DF2 search for a saddle and its ends in our DFT code, with the learned potential PET-MAD choosing the steps, 2 runs (134 atoms): 2,090 to 38,724 s each on 16 vCPUs (AMD EPYC).", "r²SCAN+rVV10 single point on a slab in our DFT code, with a search for lower electronic states, 2 runs (116 to 134 atoms): 572 to 597 s each on 16 vCPUs (AMD EPYC).", "optB88-vdW single point on a slab in our DFT code, with a search for lower electronic states, 2 runs (116 to 134 atoms): 109 to 135 s each on 16 vCPUs (AMD EPYC).", "RPBE single point on a slab in our DFT code, with a search for lower electronic states, 2 runs (116 to 134 atoms): 77 to 428 s each on 16 vCPUs (AMD EPYC, Intel Xeon).", "rev-vdW-DF2 relaxation of a held top in our DFT code, with the learned potential PET-MAD choosing the steps (134 atoms): 1,275 s on 16 vCPUs (AMD EPYC).", "rev-vdW-DF2 force constants of an adsorbate by finite differences in our DFT code, 3 runs (134 atoms): 1,747 to 4,529 s each on 16 vCPUs (AMD EPYC, Intel Xeon)."]}